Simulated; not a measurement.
{"formula": "RbK2TbV2O8", "space_group": "P-3m1", "property": "electronic permittivity and Born charges", "method": {"name": "HSE06 perturbation theory, with the ions held, on the structure from r²SCAN", "program": "our DFT code", "known_error": "In our tests of HSE06 on 19 crystals without moments, the electronic permittivity was typically 2% from the measured one, and at worst 35% too low, but no tested crystal had 4f in the core."}, "notes": ["The indices and the reflectance, at normal incidence, hold well below the gap and above the vibrations, and the polarisability is by Clausius and Mossotti's relation. A single permittivity is a mean over directions, and the single index and the reflectance follow from the mean electronic permittivity. The principal indices are listed lowest first, and the birefringence is their spread.", "Tensors have x along a and y in the plane of a and b, and a Born tensor is that of the atom at its site's listed position, with a row for each direction of the field. An element's sites are numbered in the structure's order.", "The structure's stability wasn't tested in HSE06.", "The remaining notes are on the crystal's structure and ground state.", "Tb is calculated as trivalent, with its 4f electrons held in the core, so their moment and levels are left out. Its PAW file is pslibrary's, regenerated with an added f projector that was set by agreement with VASP.", "Tb's filled 4f level can really lie above the anions' bands, and narrow the gap greatly.", "The gap in r²SCAN is usually too narrow, unless a real 4f level lies inside it."], "values": {"electronic_permittivity": 3.05, "refractive_index": 1.75, "principal_refractive_indices": [1.74, 1.748, 1.748], "birefringence": 0.008, "reflectance_below_the_gap": 0.074, "electronic_polarisability_Å3_per_formula_unit": 22.7, "electronic_permittivity_tensor": [[3.06, 0, 0], [0, 3.06, 0], [0, 0, 3.03]], "born_charges_e": [{"site": "Rb", "mean": 1.27, "tensor": [[1.27, 0, 0], [0, 1.27, 0], [0, 0, 1.25]]}, {"site": "K", "mean": 1.21, "tensor": [[1.14, 0, 0], [0, 1.14, 0], [0, 0, 1.33]]}, {"site": "Tb", "mean": 4.92, "tensor": [[5.14, 0, 0], [0, 5.14, 0], [0, 0, 4.47]]}, {"site": "V", "mean": 3.73, "tensor": [[3.75, 0, 0], [0, 3.75, 0], [0, 0, 3.69]]}, {"site": "O1", "mean": -1.57, "tensor": [[-0.75, 0, 0], [0, -0.75, 0], [0, 0, -3.2]]}, {"site": "O2", "mean": -2.15, "tensor": [[-3.13, 1.17, -1.16], [1.17, -1.78, 0.67], [-0.97, 0.56, -1.56]]}]}, "structure": {"cell": {"a": 5.954, "c": 7.637}, "sites": [["Rb", "1a", 0, 0, 0], ["K", "2d", "1/3", "2/3", 0.3112], ["Tb", "1b", 0, 0, 0.5], ["V", "2d", "1/3", "2/3", 0.7561], ["O", "2d", "1/3", "2/3", 0.9719], ["O", "6i", 0.176, 0.824, 0.6759]], "relaxed_in": "r²SCAN", "starting_structure": "a measured one from the Crystallography Open Database"}, "ground_state": {"method": "r²SCAN", "program": "our DFT code", "energy_above_hull_meV_per_atom": 0, "magnetic_order_without_4f_moments": "none"}, "run_times": {"this_property": ["Our DFT code, HSE06 single point (14 atoms, 18 k-points): 29 s on 16 vCPUs (AMD EPYC).", "Our DFT code, HSE06 DFPT permittivity and Born charges with their ground state (14 atoms, 18 k-points): 2.2 min on 16 vCPUs (AMD EPYC).", "Together these used 43 vCPU-minutes."]}}